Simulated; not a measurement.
{"formula": "Ag5CuBr12", "space_group": "P-1", "property": "magnetic ground state among collinear orders", "method": {"name": "r²SCAN+U+rVV10 (U = 3 eV on Cu)", "program": "dft", "known_error": "It can choose the wrong order, or give one to a crystal that really has none, and on three antiferromagnets of divalent Cu in our tests, r²SCAN with a U made the strongest coupling 1.3 to 1.9 times the measured one. Its competing phases and elements may have used any of our builds. Put on one zero, their energies agreed within 0.13 meV per atom in nine of ten, but about one magnetic run in fifty ended in another state."}, "notes": ["The moments are spins alone, and a site's is that within a sphere whose radius is about 0.4 of its atom's shortest bond.", "A label such as Ag1 counts that element's sites, in the structure's order.", "In our tests on five chlorides and bromides, the gap in r²SCAN with a U was up to 1.5 eV too narrow.", "Where Cu is beyond divalent, the gap and the moments can be false: r²SCAN with a U gave both to LaCuO₃, whose films are paramagnetic metals (Wang et al., arXiv:2504.07369, 2025)."], "caution": "Some of these results are doubtful; see the notes after them.", "values": {"magnetic_order": "antiferromagnetic", "kind_of_order_is_decided_in_this_method": true, "net_moment_μB_per_formula_unit": 0.0, "site_moments_μB": {"Ag1": [0.27, -0.27], "Ag2": [0.24, -0.24], "Ag3": [0.29, -0.29], "Cu": [0.48, -0.48], "Br1": [0.17, -0.17, 0.0], "Br2": [0.21, -0.21], "Br3": [0.17, -0.17, 0.0], "Br4": [0.21, -0.21], "Br6": [0.19, -0.19]}, "list_of_orders": [{"order": "the ground state's order (spins opposed in half of the Ag2–Cu pairs at 3.68 Å, all of the Ag3–Ag3 pairs at 3.68 Å, none of the Ag1–Ag3 pairs at 3.69 Å, half of the Ag1–Cu pairs at 6.47 Å and all of the Ag1–Ag2 pairs at 6.51 Å)", "energy_meV_per_magnetic_atom": -10.7}, {"order": "spins opposed in half of the Ag2–Cu pairs at 3.68 Å, all of the Ag3–Ag3 pairs at 3.68 Å, none of the Ag1–Ag3 pairs at 3.69 Å, half of the Ag1–Cu pairs at 6.47 Å and none of the Ag1–Ag2 pairs at 6.51 Å", "energy_meV_per_magnetic_atom": -9.7}, {"order": "spins opposed in half of the Ag2–Cu pairs at 3.68 Å, all of the Ag3–Ag3 pairs at 3.68 Å, half of the Ag1–Ag3 pairs at 3.69 Å, none of the Ag1–Cu pairs at 6.47 Å and half of the Ag1–Ag2 pairs at 6.51 Å", "energy_meV_per_magnetic_atom": -6.3}, {"order": "parallel spins (0.3 μB on only 3/5 of the Ag)", "energy_meV_per_magnetic_atom": 0}]}, "structure": {"cell": {"a": 6.63, "b": 6.609, "c": 12.385, "alpha": 98.97, "beta": 94.41, "gamma": 66.91}, "sites": [["Ag", "1a", 0, 0, 0], ["Ag", "2i", 0.3319, 0.8313, 0.5001], ["Ag", "2i", 0.331, 0.3309, -0.0015], ["Cu", "1g", 0, 0.5, 0.5], ["Br", "2i", 0.0339, 0.7379, 0.3784], ["Br", "2i", 0.0491, 0.3275, 0.1297], ["Br", "2i", 0.2739, 0.5734, 0.6234], ["Br", "2i", 0.2868, 0.0048, 0.8685], ["Br", "2i", 0.3804, 0.6584, 0.1283], ["Br", "2i", 0.3654, 0.0955, 0.3734]], "relaxed_in": "r²SCAN+U+rVV10 (U = 3 eV on Cu)", "starting_structure": "a calculated one from the Alexandria database"}, "ground_state": {"method": "r²SCAN+U+rVV10", "program": "dft", "energy_above_hull_meV_per_atom": 15}, "notes_on_the_results": {"notes": ["By their coarse meshes of k-points, the list's energies can be several meV off.", "Spins are opposed in half of the Ag2–Cu pairs at 3.66 Å and in none of the Ag2–Ag2 pairs at 3.72 Å.", "This is the lowest state found from 51 collinear starts. The list's distances and energies, per Ag or Cu atom, are from rougher runs with fewer k-points, on the structure relaxed from parallel spins. With the two compared states relaxed and with the full k-points, this state lies 13.2 meV per Ag or Cu atom below parallel spins. The list leaves out further states, from −6.0 up.", "In its magnetic order, a distortion shifts atoms by up to 0.02 Å, which is averaged out in the structure that is given.", "The electrons with a U may settle in several states, and this is the lowest that a search found in this cell."]}}